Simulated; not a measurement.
{"formula": "La5Sc4Ge4", "space_group": "I4/m", "property": "magnetic ground state among collinear orders", "method": {"name": "r²SCAN", "program": "dft", "known_error": "On metals with no moment on V to Ni or in an f shell in our tests, it told rightly whether a magnet has a net moment or is an antiferromagnet in 4 of 7, gave moments to 7 of 18 that have no magnetic order, and made weak magnets' moments several times too large. Its competing phases and elements may have used any of our builds. Put on one zero, their energies agreed within 0.13 meV per atom in nine of ten, but about one magnetic run in fifty ended in another state."}, "notes": ["The moments are spins alone, and a site's is that within a sphere whose radius is about 0.4 of its atom's shortest bond.", "A label such as La1 counts that element's sites, in the structure's order.", "The polarisation is averaged over about 0.1 eV.", "r²SCAN can give a metal moments that are too large, or that the real one lacks, and can choose the wrong order."], "caution": "Some of these results are doubtful; see the notes after them.", "values": {"magnetic_order": "ferromagnetic", "kind_of_order_is_decided_in_this_method": true, "net_moment_μB_per_formula_unit": 5.85, "magnetisation_T": 0.19, "site_moments_μB": {"La1": 0.33, "La2": 0.32, "Sc": 0.27, "Ge": -0.06}, "spin_polarisation_at_fermi_level_percent": 7, "list_of_orders": [{"order": "parallel spins", "energy_meV_per_magnetic_atom": 0}, {"order": "parallel spins on La2 with the smaller La2 opposed (0.2 μB on only 2/5 of the La and 0.1 μB on Sc)", "energy_meV_per_magnetic_atom": 13.3}, {"order": "another order (0.2 μB on only 1/5 of the La and 0.1 μB on Sc)", "energy_meV_per_magnetic_atom": 14.7}, {"order": "no moments", "energy_meV_per_magnetic_atom": 37}]}, "structure": {"cell": {"a": 12.698, "c": 4.357}, "sites": [["La", "2a", 0, 0, 0], ["La", "8h", 0.2977, 0.3669, 0], ["Sc", "8h", 0.0991, 0.5852, 0], ["Ge", "8h", 0.0565, 0.2529, 0]], "relaxed_in": "r²SCAN", "starting_structure": "a calculated one from the Alexandria database"}, "ground_state": {"method": "r²SCAN", "program": "dft", "energy_above_hull_meV_per_atom": 60}, "notes_on_the_results": {"notes": ["By their coarse meshes of k-points, the list's energies can be several meV off.", "This is the lowest state found from 11 collinear starts. The list's distances and energies, per La or Sc atom, are from rougher runs with fewer k-points, on the structure relaxed from parallel spins."]}}